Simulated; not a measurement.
{"series": "AlH3I*, on the clean faces of conductors", "what_changes": "the face", "about": "These values are gathered from the members' own records, and the series may have further members that aren't given here. A pair of members is compared in the methods that have both. The methods disagree on it if two put it in opposite orders, each by more than any stated margin, and it's otherwise too close to tell if one is within that margin. Signs are counted likewise. A percentage is null where the mean size is within the margin. Agreement between methods doesn't show that they're right.", "quantities": [{"quantity": "the energy of Al(solid) + HI(g) + H2(g) → AlH3I*, in eV", "methods_and_checks": ["Plane-wave PAW DFT. rev-vdW-DF2 made the structures and vibrations, from starts that learned potentials proposed, and r²SCAN+rVV10, optB88-vdW and RPBE are single points on those structures. optB88-vdW is close kin to rev-vdW-DF2, so their agreement shows little, and RPBE has no dispersion, so it binds large fragments too weakly. A star marks what is adsorbed. Each fragment is alone in its cell on a clean face, where a film that grows is crowded and rough. Energies are electronic, with no zero-point energy unless they say so. Against 9 binding energies of H, O and small molecules on Ru, Rh and Ir, derived from measurements, the mean absolute error was 0.33 eV (29% of the mean size) in rev-vdW-DF2, 0.49 (43%) in r²SCAN+rVV10, 0.33 (29%) in optB88-vdW and 0.29 (25%) in RPBE. In rev-vdW-DF2, all of them were too strong. RPBE's error is mostly that of NH₃ and two alkanes, which it binds too weakly or not at all. In rev-vdW-DF2, 7 differences between them of over 0.2 eV (0.61 on average) were 25% off, and 100% had the right sign. So rev-vdW-DF2 missed our pass mark (0.2 eV and 25%, with differences under 50% off and 85% right in sign). Trends between faces are barely tested. No measured case had a halogen, a precursor or a large ligand, or was on Mo or a compound. In all 26 whole reactions that were checked against tabulated enthalpies (of metal halides, carbonyls and RuO₄), all four methods put the way from the gaseous precursor to the film too far uphill, by a mean 1.6 to 1.9 eV a molecule (47% to 57% of the mean size). Their spread doesn't show this error, and how it's shared among the steps is unknown."], "members": [{"member": "Al₃Sc(111)", "note": "It has a pose 0.51 eV lower in rev-vdW-DF2 that counts as broken, though its Al–I distance is only 3.46 Å, so its energy depends on where a bond is taken to end. In DFT 7 of its 9 starts didn't stay whole, and the lowest of those became AlH2* + H* + I*, so this minimum may be a high and short-lived one, whose energy is no guide to how strongly the face binds it.", "rev-vdW-DF2": -1.81, "r²SCAN+rVV10": -1.97, "optB88-vdW": -2.01, "RPBE": -1.25}, {"member": "Al₃Ta(110)", "rev-vdW-DF2": -2.43, "r²SCAN+rVV10": -2.62, "optB88-vdW": -2.56, "RPBE": -1.78}, {"member": "Al₃Ti(110)", "note": "In DFT 1 of its 5 starts didn't stay whole, and the lowest of those became AlH2I* + H*, so this minimum may be a high and short-lived one, whose energy is no guide to how strongly the face binds it.", "rev-vdW-DF2": -2.17, "r²SCAN+rVV10": -2.34, "optB88-vdW": -2.28, "RPBE": -1.48}, {"member": "Cu(111)", "note": "In DFT 1 of its 3 starts didn't stay whole, and the lowest of those became AlH2I* + H*, so this minimum may be a high and short-lived one, whose energy is no guide to how strongly the face binds it.", "rev-vdW-DF2": -2.0, "r²SCAN+rVV10": -2.56, "optB88-vdW": -2.05, "RPBE": -1.0}, {"member": "D0₂₃-ZrAl₃(110)", "rev-vdW-DF2": -2.44, "r²SCAN+rVV10": -2.62, "optB88-vdW": -2.57, "RPBE": -1.8}, {"member": "Mo(110)", "note": "In DFT 4 of its 5 starts didn't stay whole, and the lowest of those became AlHI* + 2 H*, so this minimum may be a high and short-lived one, whose energy is no guide to how strongly the face binds it.", "rev-vdW-DF2": -3.72, "r²SCAN+rVV10": -4.07, "optB88-vdW": -3.78, "RPBE": -2.79}, {"member": "γ-TiAl(110)", "note": "It is 0.12 eV higher in rev-vdW-DF2 in the lowest pose found with no bond past the usual limit.", "rev-vdW-DF2": -2.58, "r²SCAN+rVV10": -2.8, "optB88-vdW": -2.73, "RPBE": -1.95}, {"member": "η₂-CuAl(001)", "rev-vdW-DF2": -2.71, "r²SCAN+rVV10": -2.99, "optB88-vdW": -2.95, "RPBE": -2.13}, {"member": "θ-CuAl₂(001)", "rev-vdW-DF2": -2.39, "r²SCAN+rVV10": -2.67, "optB88-vdW": -2.56, "RPBE": -1.74}, {"member": "θ-CuAl₂(101)", "rev-vdW-DF2": -1.63, "r²SCAN+rVV10": -1.88, "optB88-vdW": -1.77, "RPBE": -0.92}], "agreement": {"margin": 0.05, "all methods but RPBE": {"on_each_member's_sign": {"agree": 10, "disagree": 0}, "on_each_pair's_order": {"agree": 40, "disagree": 1, "too_close_to_tell": 4}}, "all methods": {"on_each_member's_sign": {"agree": 10, "disagree": 0}, "on_each_pair's_order": {"agree": 40, "disagree": 2, "too_close_to_tell": 3}}, "r²SCAN+rVV10 against rev-vdW-DF2": {"on_each_member's_sign": {"agree": 10, "disagree": 0}, "on_each_pair's_order": {"agree": 41, "disagree": 1, "too_close_to_tell": 3}, "mean_difference": -0.264, "mean_absolute_difference_as_percent_of_the_mean_size": 11.1, "mean_absolute_difference_in_changes_between_members_as_percent_of_their_mean_size": 19.6}, "optB88-vdW against rev-vdW-DF2": {"on_each_member's_sign": {"agree": 10, "disagree": 0}, "on_each_pair's_order": {"agree": 41, "disagree": 0, "too_close_to_tell": 4}, "mean_difference": -0.138, "mean_absolute_difference_as_percent_of_the_mean_size": 5.8, "mean_absolute_difference_in_changes_between_members_as_percent_of_their_mean_size": 10.6}, "RPBE against rev-vdW-DF2": {"on_each_member's_sign": {"agree": 10, "disagree": 0}, "on_each_pair's_order": {"agree": 41, "disagree": 1, "too_close_to_tell": 3}, "mean_difference": 0.704, "mean_absolute_difference_as_percent_of_the_mean_size": 29.5, "mean_absolute_difference_in_changes_between_members_as_percent_of_their_mean_size": 24.1}}}]}